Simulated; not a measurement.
{"series": "added H (4/3 for each (1×1) cell), on H-ended (110) faces of the class: group IV", "what_changes": "the material, and with it the slab's cell and thickness", "about": "These values are gathered from the members' own records, and the series may have further members that aren't given here. A pair of members is compared in the methods that have both. The methods disagree on it if two put it in opposite orders, each by more than any stated margin, and it's otherwise too close to tell if one is within that margin. Signs are counted likewise. A percentage is null where the mean size is within the margin. Agreement between methods doesn't show that they're right.", "quantities": [{"quantity": "the mean energy of 1/2 H₂(g) → H(surface), in eV", "methods_and_checks": ["r²SCAN+rVV10, on the lowest structures that a search on learned potentials and DFT's relaxations found. A mean or a change counts from the starting surface. RPBE, rev-vdW-DF2 and HSE06 are single points on the r²SCAN+rVV10 structures and lattice, and of those only rev-vdW-DF2 has dispersion. The cell keeps the untreated lattice, so a modified layer can be strained. Energies have no zero-point, thermal or spin–orbit terms, and none is a barrier. Against measurements, r²SCAN+rVV10 overbound atoms on metals by a mean 12% of their bonds (28% for halogens), where RPBE erred by 5%, and its shifts of levels were off by 38%. Both missed our marks. No binding energy was checked on a semiconductor."], "members": [{"member": "Ge(110), with one H on each top Ge atom, at 5.9 per nm²", "note": "Back bonds broken in the cell: 6. Added atoms that lie beneath a neighbour: 0. Atoms other than H, N, O, S and halogens that lie over 1.2 Å from the starting places that they best match: 3 Ge (up to 4.7 Å; 3 lifted by over 1.5 Å, and at most 2.1). New bonds among the surface's own atoms: 2 Ge–Ge.", "r²SCAN+rVV10": 0.18, "RPBE": 0.22, "rev-vdW-DF2": 0.2, "HSE06": 0.17}, {"member": "Si(110), with one H on each top Si atom, at 6.4 per nm²", "note": "Back bonds broken in the cell: 6. Added atoms that lie beneath a neighbour: 0. Atoms other than H, N, O, S and halogens that lie over 1.2 Å from the starting places that they best match: 3 Si (up to 6.0 Å; 3 lifted by over 1.5 Å, and at most 3.6). New bonds among the surface's own atoms: 2 Si–Si.", "r²SCAN+rVV10": 0.06, "RPBE": 0.09, "rev-vdW-DF2": 0.07, "HSE06": 0.04}], "agreement": {"margin": 0.03, "all methods": {"on_each_member's_sign": {"agree": 2, "disagree": 0}, "on_each_pair's_order": {"agree": 1, "disagree": 0}}, "RPBE against r²SCAN+rVV10": {"on_each_member's_sign": {"agree": 2, "disagree": 0}, "on_each_pair's_order": {"agree": 1, "disagree": 0}, "mean_difference": 0.035, "mean_absolute_difference_as_percent_of_the_mean_size": 29.2, "mean_absolute_difference_in_changes_between_members_as_percent_of_their_mean_size": 8.3}, "rev-vdW-DF2 against r²SCAN+rVV10": {"on_each_member's_sign": {"agree": 2, "disagree": 0}, "on_each_pair's_order": {"agree": 1, "disagree": 0}, "mean_difference": 0.015, "mean_absolute_difference_as_percent_of_the_mean_size": 12.5, "mean_absolute_difference_in_changes_between_members_as_percent_of_their_mean_size": 8.3}, "HSE06 against r²SCAN+rVV10": {"on_each_member's_sign": {"agree": 2, "disagree": 0}, "on_each_pair's_order": {"agree": 1, "disagree": 0}, "mean_difference": -0.015, "mean_absolute_difference_as_percent_of_the_mean_size": 12.5, "mean_absolute_difference_in_changes_between_members_as_percent_of_their_mean_size": 8.3}}}, {"quantity": "the rise of the vacuum level over the slab's inside, in eV", "methods_and_checks": ["r²SCAN+rVV10, on the lowest structures that a search on learned potentials and DFT's relaxations found. A mean or a change counts from the starting surface. RPBE, rev-vdW-DF2 and HSE06 are single points on the r²SCAN+rVV10 structures and lattice, and of those only rev-vdW-DF2 has dispersion. The cell keeps the untreated lattice, so a modified layer can be strained. Energies have no zero-point, thermal or spin–orbit terms, and none is a barrier. Against measurements, r²SCAN+rVV10 overbound atoms on metals by a mean 12% of their bonds (28% for halogens), where RPBE erred by 5%, and its shifts of levels were off by 38%. Both missed our marks. No binding energy was checked on a semiconductor. A rebuilt layer's shift of levels depends on the structure that its search ended in, which all the methods share. In 76 such layers a second search moved it by a mean 22% (0.24 eV) in r²SCAN+rVV10, and by up to 2 eV, with a change of sign. It moved 78 plain overlayers' shifts by a mean 4%, and seven of those by 0.05 to 0.5 eV."], "members": [{"member": "Ge(110), with one H on each top Ge atom, at 5.9 per nm²", "r²SCAN+rVV10": 0.03, "RPBE": 0.04, "rev-vdW-DF2": 0.03, "HSE06": 0.04}, {"member": "Si(110), with one H on each top Si atom, at 6.4 per nm²", "r²SCAN+rVV10": 0.03, "RPBE": 0.05, "rev-vdW-DF2": 0.03, "HSE06": 0.05}], "agreement": {"margin": 0.03, "all methods": {"on_each_member's_sign": {"agree": 0, "disagree": 0, "too_close_to_tell": 2}, "on_each_pair's_order": {"agree": 0, "disagree": 0, "too_close_to_tell": 1}}, "RPBE against r²SCAN+rVV10": {"on_each_member's_sign": {"agree": 0, "disagree": 0, "too_close_to_tell": 2}, "on_each_pair's_order": {"agree": 0, "disagree": 0, "too_close_to_tell": 1}, "mean_difference": 0.015, "mean_absolute_difference_as_percent_of_the_mean_size": null, "mean_absolute_difference_in_changes_between_members_as_percent_of_their_mean_size": null}, "rev-vdW-DF2 against r²SCAN+rVV10": {"on_each_member's_sign": {"agree": 0, "disagree": 0, "too_close_to_tell": 2}, "on_each_pair's_order": {"agree": 0, "disagree": 0, "too_close_to_tell": 1}, "mean_difference": 0.0, "mean_absolute_difference_as_percent_of_the_mean_size": null, "mean_absolute_difference_in_changes_between_members_as_percent_of_their_mean_size": null}, "HSE06 against r²SCAN+rVV10": {"on_each_member's_sign": {"agree": 0, "disagree": 0, "too_close_to_tell": 2}, "on_each_pair's_order": {"agree": 0, "disagree": 0, "too_close_to_tell": 1}, "mean_difference": 0.015, "mean_absolute_difference_as_percent_of_the_mean_size": null, "mean_absolute_difference_in_changes_between_members_as_percent_of_their_mean_size": null}}}]}